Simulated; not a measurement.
{"formula": "MgWO4", "space_group": "P2/c", "property": "Seebeck coefficient against doping and temperature", "of": {"carriers": "holes"}, "method": {"name": "Boltzmann equation at a constant relaxation time, on HSE06's bands with spin–orbit coupling, as our own script fitted them to its levels and r²SCAN's", "program": "The DFT code and BoltzTraP2 26.3.1", "known_error": "In our only tests with gaps over 1 eV in r²SCAN, on three oxides and TiCoSb, whose gaps reach 2.2 eV, it fell short of all 14 measured coefficients, typically by a third."}, "notes": ["BoltzTraP2 interpolated the bands from 255 k-points that symmetry leaves distinct, and misses further points near the edges by about 1 meV.", "Each mass is that of one parabolic band with as many holes and the same conductivity or Seebeck coefficient.", "The values without an axis are for grains of all orientations side by side. In so low a symmetry the axes are the conductivity's principal ones, which are found anew at each doping and temperature.", "While one sign of carrier conducts, the coefficient depends on how the relaxation time changes with energy, and not on its length. The second set of values has scattering in proportion to the density of states, which in doped crystals missed measurements by more, nearly always falling short, and sometimes had the wrong sign.", "Doping only moves the Fermi level in the static crystal's bands, which is crude at 10²¹ per cm³. Phonon drag and polarons are left out, and whether the crystal can be so doped or so heated isn't calculated.", "The remaining notes are on the crystal's structure and ground state.", "A crystal with this formula and space group has been made, but this one began from another, predicted structure, and needn't have the same arrangement of atoms.", "In a wide-gap oxide of Ti, V, Nb, Ta, Mo or W, the gap in r²SCAN is typically 0 to 15% below the measured edge of absorption, by our tests."], "caution": "Some of these results are doubtful; see the notes after them.", "values": {"net_doping_per_cm3": [1e+18, 1e+19, 1e+20, 1e+21], "seebeck_coefficient_microvolt_per_K": {"300 K": [608, 411, 224, 104], "600 K": [739, 541, 347, 180], "900 K": [810, 612, 415, 230]}, "seebeck_coefficient_with_scattering_by_density_of_states_microvolt_per_K": {"300 K": [539, 342, 155, 23], "600 K": [642, 444, 249, 88], "900 K": [712, 514, 318, 140]}, "seebeck_coefficient_by_axis_microvolt_per_K": {"best conducting": {"300 K": [614, 417, 230, 111], "600 K": [745, 547, 353, 181], "900 K": [811, 613, 416, 228]}, "second": {"300 K": [619, 422, 235, 119], "600 K": [760, 562, 368, 197], "900 K": [827, 629, 432, 243]}, "third": {"300 K": [588, 390, 198, 52], "600 K": [688, 490, 295, 131], "900 K": [764, 566, 370, 193]}}, "conductivity_over_relaxation_time_1e18_per_ohm_m_s": {"300 K": [0.011, 0.11, 1.1, 8.7], "600 K": [0.0091, 0.09, 0.89, 8.0], "900 K": [0.0076, 0.076, 0.76, 7.1]}, "conductivity_over_relaxation_time_by_axis_1e18_per_ohm_m_s": {"best conducting": {"300 K": [0.013, 0.13, 1.3, 12], "600 K": [0.012, 0.12, 1.1, 11], "900 K": [0.0099, 0.099, 0.99, 9.3]}, "second": {"300 K": [0.011, 0.11, 1.1, 10], "600 K": [0.01, 0.1, 1.0, 9.8], "900 K": [0.0094, 0.094, 0.94, 9.1]}, "third": {"300 K": [0.009, 0.09, 0.85, 4.5], "600 K": [0.0054, 0.054, 0.52, 3.6], "900 K": [0.0036, 0.036, 0.35, 2.9]}}, "fermi_level_below_the_valence_band_top_eV": {"300 K": [-0.12, -0.06, 0.01, 0.12], "600 K": [-0.3, -0.18, -0.06, 0.08], "900 K": [-0.52, -0.34, -0.16, 0.03]}, "conductivity_mass_in_electron_masses": {"300 K": [2.5, 2.5, 2.6, 3.2], "600 K": [3.1, 3.1, 3.2, 3.5], "900 K": [3.7, 3.7, 3.7, 4.0]}, "seebeck_mass_in_electron_masses": {"300 K": [2.4, 2.4, 2.5, 3.8], "600 K": [3.4, 3.4, 3.4, 4.0], "900 K": [3.9, 3.9, 3.9, 4.1]}, "highest_power_factor_over_relaxation_time_1e10_W_per_m_K2_s": {"300 K": 9.4, "600 K": 26, "900 K": 38}, "doping_at_that_power_factor_per_cm3": {"300 K": 1e+21, "600 K": 1e+21, "900 K": 1e+21}, "seebeck_coefficient_at_that_power_factor_microvolt_per_K": {"300 K": 104, "600 K": 180, "900 K": 230}, "gap_of_these_bands_eV": 4.4}, "structure": {"cell": {"a": 5.428, "b": 5.452, "c": 5.526, "beta": 116.69}, "sites": [["Mg", "2e", 0, 0.1315, 0.25], ["W", "2f", 0.5, 0.6497, 0.25], ["O", "4g", 0.222, 0.1359, 0.6739], ["O", "4g", 0.3104, 0.3854, 0.349]], "relaxed_in": "r²SCAN", "starting_structure": "a calculated one from the Alexandria database"}, "ground_state": {"method": "r²SCAN", "program": "dft", "energy_above_hull_meV_per_atom": 51, "magnetic_order": "none"}, "notes_on_the_results": {"notes": ["The bands are r²SCAN's, corrected by a fit to HSE06's own levels at 49 k-points. Near the edges the fit misses a point that is left out of it by about 2 meV, on average.", "The bands have a gap of 4.40 eV, against a gap of 3.37 eV in r²SCAN with spin–orbit coupling.", "Within 0.3 eV of their top, the valence bands have maxima at Γ (one valley) and at the zone-boundary point k = (0, 0, 0.5) (one valley, 0.13 eV lower). Here k is in the reciprocal axes of the conventional cell. Valleys with a barrier of under 15 meV between them count as one.", "The highest power factor is sought among the dopings of 10¹⁷ to 10²¹ per cm³ that give the coefficient the carriers' own sign, and leave the Fermi level within 0.5 eV of the gap. At 300, 600 and 900 K it is still rising at one of those limits.", "The remaining notes are on the crystal's structure and ground state.", "The crystal lies 51 meV per atom above another structure of this formula, a measured one (COD 9013903) in space group P2/c too but 10% smaller in volume."]}, "run_times": {"this_property": ["r²SCAN+SOC single point with band energies, 6 runs (12 atoms, 72 k-points): from 8 s (bands at 5 k-points) to 25 s (bands at 86 k-points) on 16 vCPUs (AMD EPYC), summing to 83 s.", "Gaussian-process model of a hybrid's correction to the bands, 3 runs: 2 s each on 4 vCPUs (Intel Xeon), summing to 6 s.", "HSE06+SOC single point with band energies, 2 runs (12 atoms, 3×3×3 k-mesh, light settings): 45 s (bands at 17 k-points) and 54 s (bands at 22 k-points) on 16 vCPUs (AMD EPYC).", "BoltzTraP2, band interpolation and Boltzmann transport (12 atoms, 11 bands, 255 irreducible k-points): 8 s on 4 vCPUs (Intel Xeon).", "BoltzTraP2, band interpolation and search for valleys (12 atoms, 11 bands, 255 irreducible k-points): 4 s on 4 vCPUs (Intel Xeon).", "Together these used 50 vCPU-minutes."]}}